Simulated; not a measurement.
{"formula": "BiCrO3", "space_group": "C2/c", "property": "electronic permittivity and Born charges", "method": {"name": "HSE06 perturbation theory, with the ions held, on the structure from r²SCAN+U (U = 1 eV on Cr), in its magnetic order", "program": "dft", "known_error": "In our tests of HSE06 on 15 magnetic insulators, beside four in which it gave no value or didn't finish, the electronic permittivity was typically 6% from the measured one, and no crystal's mean error was much over 10%, except in two compounds of Eu, whose values were 20 and 51% too high."}, "notes": ["The indices and the reflectance, at normal incidence, hold well below the gap and above the vibrations, and the polarisability is by Clausius and Mossotti's relation. A single permittivity is a mean over directions, and the single index and the reflectance follow from the mean electronic permittivity. The principal indices are listed lowest first, and the birefringence is their spread.", "Tensors have x along a and y in the plane of a and b, and a Born tensor is that of the atom at its site's listed position, with a row for each direction of the field. An element's sites are numbered in the structure's order.", "The structure's stability wasn't tested in HSE06.", "The values leave out spin–orbit coupling.", "The remaining notes are on the crystal's structure and ground state.", "The measured crystal that matches it was made under high pressure, and may be only metastable at normal pressure.", "In our tests on oxides, the gap in r²SCAN with a U missed measured ones by 0.5 eV on average, and was about as often too wide as too narrow.", "With spin–orbit coupling a gap in r²SCAN+U is usually too narrow, so it needn't be nearer the real one than the gap without.", "r²SCAN+U can choose the wrong magnetic order, or give one to a crystal that really has none."], "caution": "Some of these results are doubtful; see the notes after them.", "structure": {"cell": {"a": 9.49, "b": 5.506, "c": 9.626, "beta": 108.71}, "sites": [["Bi", "8f", 0.1333, 0.2098, 0.6308], ["Cr", "4c", 0.25, 0.25, 0], ["Cr", "4e", 0, 0.2391, 0.25], ["O", "8f", 0.0861, 0.1968, 0.0863], ["O", "8f", 0.1449, 0.0238, 0.8419], ["O", "8f", 0.1543, 0.4718, 0.3668]], "relaxed_in": "r²SCAN+U (U = 1 eV on Cr)", "starting_structure": "a measured one from the Crystallography Open Database"}, "values": {"electronic_permittivity": 6.07, "refractive_index": 2.46, "principal_refractive_indices": [2.427, 2.469, 2.494], "birefringence": 0.067, "reflectance_below_the_gap": 0.179, "electronic_polarisability_Å3_per_formula_unit": 8.93, "electronic_permittivity_tensor": [[6.14, 0, 0.06], [0, 5.89, 0], [0.06, 0, 6.18]], "born_charges_e": [{"site": "Bi", "mean": 4.64, "tensor": [[4.62, 0.46, 0.26], [0.45, 4.5, 0.02], [0.29, 0.11, 4.81]]}, {"site": "Cr1", "mean": 3.56, "tensor": [[3.19, 0.56, -0.22], [0.63, 3.63, -0.16], [-0.04, 0.12, 3.87]]}, {"site": "Cr2", "mean": 3.5, "tensor": [[3.84, 0, 0.28], [0, 3.3, 0], [0, 0, 3.36]]}, {"site": "O1", "mean": -2.7, "tensor": [[-2.92, 0.24, 0.16], [-0.04, -2.3, 0.2], [0.18, 0.36, -2.87]]}, {"site": "O2", "mean": -2.76, "tensor": [[-2.35, -0.34, -0.13], [-0.16, -2.73, -0.27], [-0.15, -0.1, -3.18]]}, {"site": "O3", "mean": -2.72, "tensor": [[-2.86, -0.03, -0.32], [-0.29, -2.94, -0.32], [-0.31, -0.44, -2.38]]}]}, "ground_state": {"method": "r²SCAN+U", "program": "dft", "energy_above_hull_meV_per_atom": 20, "magnetic_order": "antiferromagnetic"}, "notes_on_the_results": {"notes": ["Those differ slightly, which adds to the error of any difference between the runs, and can by itself fail a check.", "The field's k-mesh was a little too coarse. So HSE06's response is corrected by half of the change that PBEsol+U shows from that mesh to a converged one, since HSE06's electronic permittivity changed by about that share in our tests. Uncorrected, the mean electronic permittivity is 5.98.", "The remaining notes are on the crystal's structure and ground state.", "The ground state's band edges weren't searched for again with spin–orbit coupling, so its gap with that may be too wide."]}, "run_times": {"this_property": ["HSE06 single point (40 atoms, 12 k-points, spin-polarised): 83 s on 16 vCPUs (AMD EPYC).", "HSE06 DFPT permittivity and Born charges with their ground state (40 atoms, 12 k-points, spin-polarised): 68 min on 32 vCPUs (AMD EPYC).", "PBEsol+U single point (40 atoms, 24 k-points, spin-polarised): 20 s on 16 vCPUs (AMD EPYC).", "PBEsol+U single point (40 atoms, 80 k-points, spin-polarised): 22 s on 16 vCPUs (AMD EPYC).", "PBEsol+U single point with band energies, 3 runs (40 atoms, 80 k-points, spin-polarised): from 31 s (bands at 10 k-points) to 69 s (bands at 73 k-points) on 16 vCPUs (AMD EPYC), summing to 2.3 min.", "PBEsol+U DFPT permittivity and Born charges with their ground state (40 atoms, 12 k-points, spin-polarised): 5.6 min on 16 vCPUs (AMD EPYC).", "PBEsol+U DFPT permittivity and Born charges with their ground state (40 atoms, 32 k-points, further k-points of its own for the field's response, spin-polarised): 3.3 min on 16 vCPUs (AMD EPYC).", "Together these used 40 vCPU-hours."]}}